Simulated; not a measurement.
{"formula": "ScPdSb", "space_group": "P6_3mc", "property": "optical response and colour of a metal", "method": {"name": "r²SCAN", "program": "dft", "known_error": "In our tests on 21 metals, its reflectance near 633 nm missed the measured one by 4 percentage points in the median, but by 19 to 28 in copper, TiN and AuAl₂, and in an earlier test by 38 in VN."}, "notes": ["The spectrum is that of independent particles, without local fields or spin–orbit coupling. The free electrons' damping isn't calculated, but taken as 0.1 eV. The transitions between bands are smeared by 0.1 eV, and their lifetimes, which would smooth peaks and dips, are left out.", "A reflectance is a flat surface's at normal incidence, and the colour is that of its mirror reflection in daylight. They and ε are means over polarisations. The film is free-standing and has that mean ε, and the sunlight is AM1.5G. The sphere is far smaller than the wavelength, and a value for a range is a mean over photon energy."], "caution": "Some of these results are doubtful; see the notes after them.", "structure": {"cell": {"a": 4.446, "c": 7.155}, "sites": [["Sc", "2a", 0, 0, 0], ["Pd", "2b", "1/3", "2/3", 0.1515], ["Sb", "2b", "1/3", "2/3", 0.7708]], "relaxed_in": "r²SCAN", "starting_structure": "a calculated one from the Alexandria database"}, "values": {"unscreened_plasma_energy_of_free_electrons_eV": null, "polarisation_of_plasmon_and_onset": "none, as they are those of the mean ε", "lowest_plasmon_eV": null, "interband_onset_eV": 0.34, "reflectance_percent": {"450 nm": 51, "550 nm": 46, "633 nm": 45, "650 nm": 45}, "permittivity_at_633_nm": {"ε1": 14, "ε2": 16}, "interband_ε2": {"0.5 eV": 6.9, "0.75 eV": 18, "1 eV": 17, "1.25 eV": 13, "1.5 eV": 14, "2 eV": 16, "3 eV": 15, "5 eV": 9.0}, "colour_CIELAB": {"L*": 74, "a*": 0, "b*": -4, "C*": 4}, "sunlight_absorbed_by_an_opaque_piece_percent": 54, "daylight_through_a_10_nm_film_percent": 23, "width_of_hyperbolic_range_eV": 0.0, "absorption_of_a_small_sphere_in_water_um2_per_um3": {"400 to 700 nm": 10, "700 to 1350 nm": 3.5}, "mean_interband_ε2_from_800_to_2500_nm": 15}, "ground_state": {"method": "r²SCAN", "program": "dft", "energy_above_hull_meV_per_atom": 94, "magnetic_order": "none"}, "notes_on_the_results": {"notes": ["In this method it is a semimetal, whose few free carriers depend on how the Fermi level is smeared. Their plasma energy comes out about 1.2 eV (1.3 across c and 0.8 along c), which is too rough to count as a value, and the plasmon gets none either.", "Up to 8 eV, the mean ε₂ of the transitions between bands has local peaks of 20 at 0.9 eV and 20 at 2.5 eV. It first reaches 1 at 0.34 eV.", "At 633 nm, depending on the polarisation, it reflects 44% across c and 48% along c, a contrast of 5 points by the unrounded values.", "Between 0.5 and 5 eV, a small sphere of it in water absorbs with its most prominent peak at 4.01 eV, where its cross-section for each volume is 37 μm² per μm³ and ε is −0.63 + 7.1i for the polarisation that absorbs most. By 5 eV that cross-section has risen further, to 48. The sphere's plasmon needs ε₁ near −3.5 and a small ε₂.", "From 2.77 eV to 3.56 eV, ε₁ is negative for one polarisation and positive for another, and that is the widest of several such stretches. But to count as hyperbolic it has to be larger in size than ε₂ in both, and no such range is 0.05 eV wide. Within that stretch it comes nearest at 3.40 eV, where ε is 2.6 + 12i across c and −1.5 + 11i along c.", "The remaining notes are on the crystal's structure and ground state.", "The crystal lies 94 meV per atom above another structure of this formula, one from the Materials Project in space group F-43m."]}, "run_times": {"this_property": ["r²SCAN single point with independent-particle optics (6 atoms, 600 k-points, 100 bands, k·p interpolation between the k-points): 64 s on 4 vCPUs (Intel Xeon)."]}}